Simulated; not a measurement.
{"formula": "VAl", "space_group": "P2_1/m", "property": "magnetic ground state among collinear orders", "method": {"name": "r²SCAN", "program": "dft", "known_error": "On metals of V to Ni other than oxides and halides in our tests, it told rightly whether a magnet has a net moment or is an antiferromagnet in 82 of 96, made strong magnets' net moments 14% too large on average, and gave moments to 13 of 22 that have no magnetic order. Its competing phases and elements may have used any of our builds. Put on one zero, their energies agreed within 0.13 meV per atom in nine of ten, but about one magnetic run in fifty ended in another state."}, "notes": ["The moments are spins alone, and a site's is that within a sphere whose radius is about 0.4 of its atom's shortest bond.", "Plain r²SCAN's moments in the antiferromagnetic metals that we tested were about right where the measured ones are large, but 1 to 2 μB too high where those are about 2 μB or less. Plain r²SCAN also gives moments, small or large, to many metals that have no magnetic order.", "r²SCAN's large moments on V made several metals' volumes over 5% too large in our tests."], "caution": "Some of these results are doubtful; see the notes after them.", "values": {"magnetic_order": "antiferromagnetic", "kind_of_order_is_decided_in_this_method": true, "net_moment_μB_per_formula_unit": 0.0, "site_moments_μB": {"V": [1.74, -1.74]}, "list_of_orders": [{"order": "the ground state's order (spins opposed in all of the V–V pairs at 2.73 Å, all at 2.76 Å and all at 3.97 Å)", "energy_meV_per_magnetic_atom": -202}, {"order": "spins opposed in all of the V–V pairs at 2.73 Å, none at 2.76 Å and none at 3.97 Å (0.8 μB on V)", "energy_meV_per_magnetic_atom": -12.3}, {"order": "no moments", "energy_meV_per_magnetic_atom": 0}]}, "structure": {"cell": {"a": 2.762, "b": 4.434, "c": 4.803, "beta": 94.74}, "sites": [["V", "2e", 0.0767, 0.25, 0.3437], ["Al", "2e", 0.5115, 0.25, 0.8361]], "relaxed_in": "r²SCAN", "starting_structure": "a calculated one from the Alexandria database"}, "ground_state": {"method": "r²SCAN", "program": "dft", "energy_above_hull_meV_per_atom": 0}, "notes_on_the_results": {"notes": ["By their coarse meshes of k-points, the list's energies can be several meV off.", "Spins are opposed in all of the V–V pairs at 2.73 Å and in all at 2.76 Å. The spins form alternating (1 0 −2) layers, 1.9 Å apart.", "This is the lowest state found from 20 collinear starts. The list's distances and energies, per V, are from rougher runs with fewer k-points, on one structure close to the final one. With the two compared states relaxed and with the full k-points, this state lies 128 meV per V below the state without moments."]}}